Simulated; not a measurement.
{"subject": "A step of wet etching: the Si–O bond of Si(OH)₃–OSi(OH)₃, attacked in water by water, helped by NH₄⁺, with 3 further water molecules", "context": "The cluster is a free molecule that stands for one site of SiO₂, with no lattice to hold it. The etchant is met in ammonium salts. Clusters and etchants are crossed systematically, so this needn't be a workable etch, and one step's rate isn't a film's etch rate.", "cluster_smiles": "O[Si](O)(O)[O:2][Si:1](O)(O)O", "etchant_smiles": "[OH2:3].[NH4+]", "numbered_atoms": "1 is the centre, 2 leaves it, and 3 or an atom like it attacks. Protons on N, O, S and halogens are free to move, so the names are of the starting forms.", "total_charge": 1, "method": {"search": "A learned potential (OrbMol-v2), with a correction for the solvent that we fitted to DFT, searched at random for the complexes, intermediates and saddles, with protons passing directly or by way of the other molecules. It kept only paths on which the named etchant breaks the named bond, though a water may bind the centre too, and which leave the cluster's other bonds whole. So an attack by another of the molecules, on another bond or on a capping group may be faster. Most of that search ran on a quicker network that we taught to copy the potential, which then refined the lowest. All structures are closed shells, so no path by way of radicals, or of the solid's own electrons and holes, was searched.", "structures_and_vibrations": "B3LYP-D4 in PySCF, in a C-PCM continuum of water with SMD's radii (but at least 2 Å for metals), then converged the lowest candidates, followed each saddle downhill to both its ends by relaxations in short steps, and gave the vibrations, by differences of its forces. Its basis is def2-SVP on H to F, and def2-TZVP on heavier atoms without the main groups' f functions, with diffuse functions on N, chalcogens and halogens. Every structure, vibration and energy here is from DFT or beyond. ", "energies": "Final energies are single points by PySCF, in the def2-TZVPD basis with density fitting, in SMD's continuum of water at 25 °C, with SMD18's radii for Br and I and at least 2 Å for each metal. Elements past Kr have def2's scalar-relativistic core potentials, and there is no other relativity, no spin–orbit coupling and no counterpoise correction. The second continuum is C-PCM, with 1.2 times the van der Waals radii (1.32 Å for H, and at least 2.4 Å for metals) and no surface tensions. The values in a vacuum are on the same structures. There most ions with two or more negative charges don't bind their last electrons, which only the basis holds in. CCSD(T) is a composite estimate of its basis limit in a vacuum, with ωB97M-V's solvation energy added: Hartree–Fock in quadruple zeta, MP2's correlation extrapolated from triple and quadruple zeta (both by PySCF), and Psi4's DLPNO-CCSD(T) less its local MP2 in triple zeta, with its normal cut-offs, but for a tight one on pairs and looser ones on triples. The bases are jun-cc-pV(n+d)Z for H, B to F and Al to Cl, cc-pwCVnZ for the d block, and aug-cc-pwCVnZ less its highest diffuse shell for the heavier p block, with core potentials from Cu on. The d block's outer cores and the heavier p block's d shells are correlated, and other cores are frozen. On 14 small reactions of ours, the local approximation was 0.014 eV (0.6% of their mean size) from canonical CCSD(T) on average, and at most 0.04 eV (3%), and bound every complex a little too weakly.", "charges_and_bond_orders": "Charges, Wiberg's bond orders (both in intrinsic atomic orbitals) and frontier levels are ωB97M-V's in SMD. Atoms are numbered by their lines in that point's own structure, and angles are in degrees.", "free_energies": "A free energy adds to each method's energy the zero-point and thermal terms of a rigid rotor and harmonic oscillator, with Grimme's free-rotor entropy for soft modes, at 1 mol/L. Each state is the lowest arrangement that was found for it, with no symmetry number or entropy of conformers, so values are for one bond. Changes of conformer and of hydrogen bonds, the moves of protons away from an intermediate's centre or within the reactants' and products' complexes, and a metal's uptake of water are all taken to be fast.", "barriers_and_rates": "The barrier is the largest rise in free energy along the path, from the separate reactants, their complex, or any intermediate that is reached before that rise's top. B3LYP-D4, with estimated thermal terms, judges which minima off the path are so reached. But where such a minimum seemed deep enough to raise the barrier, and its way in lay within about 30 kJ/mol of that top, ωB97M-V at 25 °C settles it for all methods. Every method's barrier is along the path that is lowest by ωB97M-V, which needn't be its own lowest. Rates are Eyring's, with no tunnelling or recrossing. The continuum is that of pure water at 25 °C at every temperature, which is a rough stand-in for a hot or concentrated bath, and its own entropy is counted in the energy. Bringing molecules together costs a gas's entropy here, so a barrier from the separate reactants probably grows too fast with temperature, by roughly 15 kJ/mol in 100 K, and these rates give no reliable activation energy."}, "known_errors": "These calculations missed their check against measurements, in every method. On 31 measured rates of molecules in water, ωB97M-V's barriers are 13 kJ/mol (17%) off on average, which is over a hundredfold in rate. It orders 49 of 53 clearly different pairs of molecules' rates rightly, but its differences are about as far off as the measured ones are large. Against 19 etch rates of Si, Ge and their compounds, each taken as one site's barrier, it's 27 kJ/mol (30%) off, and orders only 16 of 21 clear pairs rightly, so it doesn't predict selectivities. Its 22 activation energies are 30 kJ/mol (51%) too low on average. No molecule tested an oxidation, fluoride's attack on Si, or any bond of Si or Ge but Si–O, and nothing tested HfO₂, ZrO₂, a low-k film or any III–V compound but AlN. For Si–O bonds, ωB97M-V's barriers are 13 kJ/mol (19%) too high on average for four methylsiloxanes with H₃O⁺ and OH⁻, but 30 (30%) too low against six etch rates of silica. Water's own path also runs in such a bath, so a barrier above water's doesn't mean that this etchant slows the step. In our own tests, three new searches in place of the one, with an earlier and less thorough way of following them up, moved 102 barriers by 4 kJ/mol (6%) on average, 13 of them by over 10, and by at most 26. Converging and vibrating the structures again in a triple-zeta basis on every atom moved 21 smaller cases' barriers by 1.2 kJ/mol (1.4%) on average, and by at most 4. The forces leave out the grid's response. Adding it, on a finer grid, moved 34 structures' free energies by 0.3 kJ/mol on average (0.4% of a typical barrier), and by at most 3.", "separate_reactants": {"about": "The zero of every level is the cluster alone at 1 mol/L, and the etchant together with its waters at 1 mol/L, each in the continuum. The etchant's waters are arranged as in a further search, for forms with fewer hydrogen bonds, whose softer vibrations lower the free energy. ", "cluster": {"centre": "Si6", "centre's_charge": 1.98, "centre's_neighbours": [{"atoms": "Si6–O5", "group": "O(Si), which leaves", "length_ang": 1.624, "bond_order": 0.7, "charge": -1.03, "hydrogen_bonds_accepted": 0}, {"atoms": "Si6–O7", "group": "OH", "length_ang": 1.631, "bond_order": 0.75, "charge": -0.92, "hydrogen_bonds_accepted": 0, "angle_from_the_leaving_atom": 113}, {"atoms": "Si6–O8", "group": "OH", "length_ang": 1.633, "bond_order": 0.75, "charge": -0.92, "hydrogen_bonds_accepted": 0, "angle_from_the_leaving_atom": 106}, {"atoms": "Si6–O9", "group": "OH", "length_ang": 1.634, "bond_order": 0.76, "charge": -0.92, "hydrogen_bonds_accepted": 0, "angle_from_the_leaving_atom": 110}], "highest_filled_eV": -11.518, "lowest_empty_eV": 0.468}, "etchant_with_its_waters": {"molecules": "NH₄⁺ + 4 H₂O", "highest_filled_eV": -11.827, "imaginary_modes_counted_as_real_per_cm": ["42i", "26i", "24i"]}}, "mechanism": "associative: the centre takes a new group, and the bond breaks afterwards", "lowest_path_found": [{"point": "the reactants' complex", "molecules": "Si₂H₆O₇ + NH₄⁺ + 4 H₂O", "free_energy_at_25_C_kJ_per_mol": {"ωB97M-V": 15.2, "PBE0-D3(BJ)": 4.2, "r²SCAN-D4": 0.8, "LC-ωPBE-D3(BJ)": 18.7, "ωB97M-V in C-PCM": 13.4}, "energy_without_thermal_terms_by_ωB97M-V_kJ_per_mol": -87.3, "centre": "Si6", "centre's_charge": 1.95, "centre's_neighbours": [{"atoms": "Si6–O5", "group": "O(Si), which leaves", "length_ang": 1.633, "bond_order": 0.7, "charge": -1.03, "hydrogen_bonds_accepted": 0}, {"atoms": "Si6–O7", "group": "OH", "length_ang": 1.636, "bond_order": 0.75, "charge": -0.92, "hydrogen_bonds_accepted": 0, "angle_from_the_leaving_atom": 111}, {"atoms": "Si6–O8", "group": "OH", "length_ang": 1.635, "bond_order": 0.74, "charge": -0.92, "hydrogen_bonds_accepted": 1, "angle_from_the_leaving_atom": 111}, {"atoms": "Si6–O9", "group": "OH", "length_ang": 1.622, "bond_order": 0.79, "charge": -0.93, "hydrogen_bonds_accepted": 0, "angle_from_the_leaving_atom": 109}]}, {"point": "saddle 1", "what": "Between the two ends of its descents, Si6–O13 forms.", "unstable_mode_per_cm": "78i", "that_mode_mostly_changes": ["Si6–O13"], "free_energy_at_25_C_kJ_per_mol": {"ωB97M-V": 67.2, "PBE0-D3(BJ)": 62.8, "r²SCAN-D4": 54.4, "LC-ωPBE-D3(BJ)": 70.3, "ωB97M-V in C-PCM": 66.3}, "energy_without_thermal_terms_by_ωB97M-V_kJ_per_mol": -39.0, "note": "By ωB97M-V, with the thermal terms, it lies under a neighbouring minimum, and so is no barrier from that side.", "centre": "Si6", "centre's_charge": 1.9, "centre's_neighbours": [{"atoms": "Si6–O5", "group": "O(Si), which leaves", "length_ang": 1.632, "bond_order": 0.69, "charge": -1.02, "hydrogen_bonds_accepted": 0}, {"atoms": "Si6–O7", "group": "OH", "length_ang": 1.667, "bond_order": 0.7, "charge": -0.88, "hydrogen_bonds_accepted": 1, "angle_from_the_leaving_atom": 117}, {"atoms": "Si6–O8", "group": "OH", "length_ang": 1.644, "bond_order": 0.76, "charge": -0.9, "hydrogen_bonds_accepted": 0, "angle_from_the_leaving_atom": 119}, {"atoms": "Si6–O9", "group": "OH", "length_ang": 1.716, "bond_order": 0.61, "charge": -0.87, "hydrogen_bonds_accepted": 2, "angle_from_the_leaving_atom": 96}, {"atoms": "Si6–O13", "group": "OH₂", "length_ang": 2.143, "bond_order": 0.27, "charge": -0.72, "hydrogen_bonds_accepted": 0, "angle_from_the_leaving_atom": 82}]}, {"point": "intermediate 1", "what": "an adduct", "molecules": "Si₂H₈O₈ + NH₄⁺ + 3 H₂O", "free_energy_at_25_C_kJ_per_mol": {"ωB97M-V": 69.4, "PBE0-D3(BJ)": 63.9, "r²SCAN-D4": 55.1, "LC-ωPBE-D3(BJ)": 72.6, "ωB97M-V in C-PCM": 70.6}, "energy_without_thermal_terms_by_ωB97M-V_kJ_per_mol": -46.3, "centre": "Si6", "centre's_charge": 1.89, "centre's_neighbours": [{"atoms": "Si6–O5", "group": "O(Si), which leaves", "length_ang": 1.643, "bond_order": 0.68, "charge": -1.02, "hydrogen_bonds_accepted": 0}, {"atoms": "Si6–O7", "group": "OH", "length_ang": 1.67, "bond_order": 0.7, "charge": -0.89, "hydrogen_bonds_accepted": 1, "angle_from_the_leaving_atom": 116}, {"atoms": "Si6–O8", "group": "OH", "length_ang": 1.656, "bond_order": 0.74, "charge": -0.91, "hydrogen_bonds_accepted": 0, "angle_from_the_leaving_atom": 119}, {"atoms": "Si6–O9", "group": "OH", "length_ang": 1.74, "bond_order": 0.59, "charge": -0.87, "hydrogen_bonds_accepted": 2, "angle_from_the_leaving_atom": 94}, {"atoms": "Si6–O13", "group": "OH₂", "length_ang": 2.018, "bond_order": 0.33, "charge": -0.7, "hydrogen_bonds_accepted": 0, "angle_from_the_leaving_atom": 87}]}, {"point": "saddle 2", "what": "Between the two ends of its descents, H31 moves from O7 to O14.", "unstable_mode_per_cm": "487i", "that_mode_mostly_changes": ["O7–H31", "O14–H31"], "free_energy_at_25_C_kJ_per_mol": {"ωB97M-V": 82.4, "PBE0-D3(BJ)": 70.6, "r²SCAN-D4": 60.1, "LC-ωPBE-D3(BJ)": 80.7, "ωB97M-V in C-PCM": 81.9}, "energy_without_thermal_terms_by_ωB97M-V_kJ_per_mol": -16.4, "note": "By ωB97M-V, with the thermal terms, it lies under a neighbouring minimum, and so is no barrier from that side.", "centre": "Si6", "centre's_charge": 1.88, "centre's_neighbours": [{"atoms": "Si6–O5", "group": "O(Si), which leaves", "length_ang": 1.673, "bond_order": 0.63, "charge": -1.03, "hydrogen_bonds_accepted": 0}, {"atoms": "Si6–O7", "group": "OH", "length_ang": 1.852, "bond_order": 0.45, "charge": -0.78, "hydrogen_bonds_accepted": 2, "angle_from_the_leaving_atom": 88}, {"atoms": "Si6–O8", "group": "OH", "length_ang": 1.677, "bond_order": 0.71, "charge": -0.92, "hydrogen_bonds_accepted": 0, "angle_from_the_leaving_atom": 121}, {"atoms": "Si6–O9", "group": "OH", "length_ang": 1.686, "bond_order": 0.68, "charge": -0.88, "hydrogen_bonds_accepted": 1, "angle_from_the_leaving_atom": 118}, {"atoms": "Si6–O10", "group": "OH", "length_ang": 1.76, "bond_order": 0.58, "charge": -0.9, "hydrogen_bonds_accepted": 1, "angle_from_the_leaving_atom": 89}], "other_changing_bonds": [{"atoms": "O7–H31", "length_ang": 1.253, "bond_order": 0.38}, {"atoms": "O14–H31", "length_ang": 1.167, "bond_order": 0.46}]}, {"point": "intermediate 2", "what": "an adduct", "molecules": "Si₂H₇O₈⁻ + NH₄⁺ + H₃O⁺ + 2 H₂O", "free_energy_at_25_C_kJ_per_mol": {"ωB97M-V": 91.1, "PBE0-D3(BJ)": 79.2, "r²SCAN-D4": 68.9, "LC-ωPBE-D3(BJ)": 89.9, "ωB97M-V in C-PCM": 92.6}, "energy_without_thermal_terms_by_ωB97M-V_kJ_per_mol": -17.1, "centre": "Si6", "centre's_charge": 1.87, "centre's_neighbours": [{"atoms": "Si6–O5", "group": "O(Si), which leaves", "length_ang": 1.679, "bond_order": 0.63, "charge": -1.03, "hydrogen_bonds_accepted": 0}, {"atoms": "Si6–O7", "group": "OH", "length_ang": 1.814, "bond_order": 0.49, "charge": -0.83, "hydrogen_bonds_accepted": 2, "angle_from_the_leaving_atom": 89}, {"atoms": "Si6–O8", "group": "OH", "length_ang": 1.683, "bond_order": 0.7, "charge": -0.92, "hydrogen_bonds_accepted": 0, "angle_from_the_leaving_atom": 122}, {"atoms": "Si6–O9", "group": "OH", "length_ang": 1.692, "bond_order": 0.67, "charge": -0.88, "hydrogen_bonds_accepted": 1, "angle_from_the_leaving_atom": 118}, {"atoms": "Si6–O10", "group": "OH", "length_ang": 1.773, "bond_order": 0.56, "charge": -0.9, "hydrogen_bonds_accepted": 1, "angle_from_the_leaving_atom": 88}]}, {"point": "saddle 3", "what": "Between the two ends of its descents, H31 moves from O10 to O5.", "unstable_mode_per_cm": "579i", "that_mode_mostly_changes": ["O5–H31", "O10–H31"], "free_energy_at_25_C_kJ_per_mol": {"ωB97M-V": 92.2, "PBE0-D3(BJ)": 83.6, "r²SCAN-D4": 71.0, "LC-ωPBE-D3(BJ)": 91.6, "ωB97M-V in C-PCM": 91.7}, "energy_without_thermal_terms_by_ωB97M-V_kJ_per_mol": -8.4, "centre": "Si6", "centre's_charge": 1.88, "centre's_neighbours": [{"atoms": "Si6–O5", "group": "O(Si), which leaves", "length_ang": 1.89, "bond_order": 0.4, "charge": -0.93, "hydrogen_bonds_accepted": 1}, {"atoms": "Si6–O7", "group": "OH", "length_ang": 1.686, "bond_order": 0.68, "charge": -0.88, "hydrogen_bonds_accepted": 1, "angle_from_the_leaving_atom": 85}, {"atoms": "Si6–O8", "group": "OH", "length_ang": 1.682, "bond_order": 0.68, "charge": -0.89, "hydrogen_bonds_accepted": 1, "angle_from_the_leaving_atom": 87}, {"atoms": "Si6–O9", "group": "OH", "length_ang": 1.682, "bond_order": 0.67, "charge": -0.89, "hydrogen_bonds_accepted": 1, "angle_from_the_leaving_atom": 84}, {"atoms": "Si6–O14", "group": "OH", "length_ang": 1.726, "bond_order": 0.64, "charge": -0.95, "hydrogen_bonds_accepted": 0, "angle_from_the_leaving_atom": 175}], "other_changing_bonds": [{"atoms": "O5–H31", "length_ang": 1.21, "bond_order": 0.41}, {"atoms": "O10–H31", "length_ang": 1.208, "bond_order": 0.42}]}, {"point": "intermediate 3", "what": "an adduct", "molecules": "Si₂H₈O₈ + NH₄⁺ + 3 H₂O", "free_energy_at_25_C_kJ_per_mol": {"ωB97M-V": 82.1, "PBE0-D3(BJ)": 80.7, "r²SCAN-D4": 71.8, "LC-ωPBE-D3(BJ)": 87.1, "ωB97M-V in C-PCM": 82.9}, "energy_without_thermal_terms_by_ωB97M-V_kJ_per_mol": -23.8, "centre": "Si6", "centre's_charge": 1.89, "centre's_neighbours": [{"atoms": "Si6–O5", "group": "OH(Si), which leaves", "length_ang": 2.062, "bond_order": 0.28, "charge": -0.85, "hydrogen_bonds_accepted": 0}, {"atoms": "Si6–O7", "group": "OH", "length_ang": 1.697, "bond_order": 0.67, "charge": -0.94, "hydrogen_bonds_accepted": 0, "angle_from_the_leaving_atom": 177}, {"atoms": "Si6–O8", "group": "OH", "length_ang": 1.663, "bond_order": 0.71, "charge": -0.89, "hydrogen_bonds_accepted": 0, "angle_from_the_leaving_atom": 81}, {"atoms": "Si6–O9", "group": "OH", "length_ang": 1.668, "bond_order": 0.69, "charge": -0.88, "hydrogen_bonds_accepted": 1, "angle_from_the_leaving_atom": 82}, {"atoms": "Si6–O14", "group": "OH", "length_ang": 1.672, "bond_order": 0.69, "charge": -0.88, "hydrogen_bonds_accepted": 1, "angle_from_the_leaving_atom": 82}]}, {"point": "saddle 4", "what": "Between the two ends of its descents, Si6–O5 breaks.", "unstable_mode_per_cm": "78i", "that_mode_mostly_changes": ["O5–Si6"], "free_energy_at_25_C_kJ_per_mol": {"ωB97M-V": 82.4, "PBE0-D3(BJ)": 81.8, "r²SCAN-D4": 72.9, "LC-ωPBE-D3(BJ)": 88.6, "ωB97M-V in C-PCM": 82.4}, "energy_without_thermal_terms_by_ωB97M-V_kJ_per_mol": -23.5, "centre": "Si6", "centre's_charge": 1.9, "centre's_neighbours": [{"atoms": "Si6–O5", "group": "OH(Si), which leaves", "length_ang": 2.176, "bond_order": 0.23, "charge": -0.86, "hydrogen_bonds_accepted": 0}, {"atoms": "Si6–O7", "group": "OH", "length_ang": 1.684, "bond_order": 0.69, "charge": -0.93, "hydrogen_bonds_accepted": 0, "angle_from_the_leaving_atom": 177}, {"atoms": "Si6–O8", "group": "OH", "length_ang": 1.666, "bond_order": 0.7, "charge": -0.88, "hydrogen_bonds_accepted": 1, "angle_from_the_leaving_atom": 80}, {"atoms": "Si6–O9", "group": "OH", "length_ang": 1.657, "bond_order": 0.71, "charge": -0.89, "hydrogen_bonds_accepted": 0, "angle_from_the_leaving_atom": 80}, {"atoms": "Si6–O14", "group": "OH", "length_ang": 1.661, "bond_order": 0.7, "charge": -0.88, "hydrogen_bonds_accepted": 1, "angle_from_the_leaving_atom": 80}]}, {"point": "the products' complex", "molecules": "2 SiH₄O₄ + NH₄⁺ + 3 H₂O", "free_energy_at_25_C_kJ_per_mol": {"ωB97M-V": 35.6, "PBE0-D3(BJ)": 23.7, "r²SCAN-D4": 20.2, "LC-ωPBE-D3(BJ)": 39.1, "ωB97M-V in C-PCM": 34.9}, "energy_without_thermal_terms_by_ωB97M-V_kJ_per_mol": -66.5, "centre": "Si6", "centre's_charge": 1.95, "centre's_neighbours": [{"atoms": "Si6–O5", "group": "OH(Si), which leaves", "length_ang": 3.541, "bond_order": 0, "charge": -0.91, "hydrogen_bonds_accepted": 1}, {"atoms": "Si6–O7", "group": "OH", "length_ang": 1.633, "bond_order": 0.76, "charge": -0.91, "hydrogen_bonds_accepted": 0}, {"atoms": "Si6–O8", "group": "OH", "length_ang": 1.63, "bond_order": 0.77, "charge": -0.93, "hydrogen_bonds_accepted": 0}, {"atoms": "Si6–O9", "group": "OH", "length_ang": 1.643, "bond_order": 0.73, "charge": -0.92, "hydrogen_bonds_accepted": 1}, {"atoms": "Si6–O12", "group": "OH", "length_ang": 1.638, "bond_order": 0.73, "charge": -0.91, "hydrogen_bonds_accepted": 1}]}], "barrier": {"at_25_C_kJ_per_mol": {"ωB97M-V": 92.2, "PBE0-D3(BJ)": 83.6, "r²SCAN-D4": 72.9, "LC-ωPBE-D3(BJ)": 91.6, "ωB97M-V in C-PCM": 92.6}, "range_over_the_methods_kJ_per_mol": 19.7, "that_range_as_percent_of_ωB97M-V's_barrier": 21, "by_ωB97M-V_it_runs": "from the separate reactants to saddle 3", "its_parts_by_ωB97M-V_kJ_per_mol": {"energy_in_a_vacuum": -39.2, "the_continuum": 30.8, "zero_point_energy": 22.0, "thermal_enthalpy": -18.4, "minus_T_times_entropy": 97.0}, "the_same_rise_by_the_structures'_B3LYP-D4_kJ_per_mol": 86.9}, "rates": [{"celsius": 25, "barrier_by_ωB97M-V_kJ_per_mol": 92.2, "log10_of_the_rate_per_second_with_1_mol_per_L_of_etchant": {"ωB97M-V": -3.4, "PBE0-D3(BJ)": -1.8, "r²SCAN-D4": 0.0, "LC-ωPBE-D3(BJ)": -3.2, "ωB97M-V in C-PCM": -3.4}, "log10_of_the_dilute_rate_constant_from_the_separate_reactants_by_ωB97M-V_L_per_mol_s": -3.4}, {"celsius": 80, "barrier_by_ωB97M-V_kJ_per_mol": 108.8, "log10_of_the_rate_per_second_with_1_mol_per_L_of_etchant": {"ωB97M-V": -3.2, "PBE0-D3(BJ)": -2.0, "r²SCAN-D4": -0.3, "LC-ωPBE-D3(BJ)": -3.1, "ωB97M-V in C-PCM": -3.3}}], "another_path": {"mechanism": "associative: the centre takes a new group, and the bond breaks afterwards", "points": ["the reactants' complex", {"point": "saddle 5", "what": "Between the two ends of its descents, Si6–O10 forms, H22 moves from O10 to O14 and H32 moves from O14 to O13.", "unstable_mode_per_cm": "388i", "that_mode_mostly_changes": ["O13–H32", "O14–H32"], "free_energy_at_25_C_kJ_per_mol": {"ωB97M-V": 92.3, "PBE0-D3(BJ)": 79.9, "r²SCAN-D4": 67.2, "LC-ωPBE-D3(BJ)": 88.7, "ωB97M-V in C-PCM": 94.2}, "energy_without_thermal_terms_by_ωB97M-V_kJ_per_mol": -8.3, "centre": "Si6", "centre's_charge": 1.87, "centre's_neighbours": [{"atoms": "Si6–O5", "group": "O(Si), which leaves", "length_ang": 1.675, "bond_order": 0.62, "charge": -1.03, "hydrogen_bonds_accepted": 0}, {"atoms": "Si6–O7", "group": "OH", "length_ang": 1.757, "bond_order": 0.58, "charge": -0.91, "hydrogen_bonds_accepted": 1, "angle_from_the_leaving_atom": 90}, {"atoms": "Si6–O8", "group": "OH", "length_ang": 1.68, "bond_order": 0.71, "charge": -0.92, "hydrogen_bonds_accepted": 0, "angle_from_the_leaving_atom": 121}, {"atoms": "Si6–O9", "group": "OH", "length_ang": 1.693, "bond_order": 0.67, "charge": -0.88, "hydrogen_bonds_accepted": 1, "angle_from_the_leaving_atom": 119}, {"atoms": "Si6–O10", "group": "OH", "length_ang": 1.826, "bond_order": 0.48, "charge": -0.83, "hydrogen_bonds_accepted": 2, "angle_from_the_leaving_atom": 85}], "other_changing_bonds": [{"atoms": "O10–H22", "length_ang": 1.497, "bond_order": 0.21}, {"atoms": "O13–H32", "length_ang": 1.274, "bond_order": 0.36}, {"atoms": "O14–H22", "length_ang": 1.041, "bond_order": 0.63}, {"atoms": "O14–H32", "length_ang": 1.154, "bond_order": 0.47}]}, "intermediate 2", {"point": "saddle 6", "what": "Between the two ends of its descents, Si6–O5 breaks and H31 moves from O10 to O5.", "unstable_mode_per_cm": "409i", "that_mode_mostly_changes": ["O5–H31", "O10–H31"], "free_energy_at_25_C_kJ_per_mol": {"ωB97M-V": 100.0, "PBE0-D3(BJ)": 89.9, "r²SCAN-D4": 77.9, "LC-ωPBE-D3(BJ)": 100.4, "ωB97M-V in C-PCM": 100.8}, "energy_without_thermal_terms_by_ωB97M-V_kJ_per_mol": -4.6, "centre": "Si6", "centre's_charge": 1.88, "centre's_neighbours": [{"atoms": "Si6–O5", "group": "O(Si), which leaves", "length_ang": 1.879, "bond_order": 0.41, "charge": -0.94, "hydrogen_bonds_accepted": 1}, {"atoms": "Si6–O7", "group": "OH", "length_ang": 1.738, "bond_order": 0.62, "charge": -0.95, "hydrogen_bonds_accepted": 0, "angle_from_the_leaving_atom": 177}, {"atoms": "Si6–O8", "group": "OH", "length_ang": 1.678, "bond_order": 0.7, "charge": -0.92, "hydrogen_bonds_accepted": 0, "angle_from_the_leaving_atom": 85}, {"atoms": "Si6–O9", "group": "OH", "length_ang": 1.689, "bond_order": 0.67, "charge": -0.89, "hydrogen_bonds_accepted": 1, "angle_from_the_leaving_atom": 87}, {"atoms": "Si6–O14", "group": "OH", "length_ang": 1.687, "bond_order": 0.66, "charge": -0.87, "hydrogen_bonds_accepted": 1, "angle_from_the_leaving_atom": 87}], "other_changing_bonds": [{"atoms": "O5–H31", "length_ang": 1.259, "bond_order": 0.36}, {"atoms": "O10–H31", "length_ang": 1.164, "bond_order": 0.46}]}, "the products' complex"], "barrier_at_25_C_kJ_per_mol": {"ωB97M-V": 100.0, "PBE0-D3(BJ)": 89.9, "r²SCAN-D4": 77.9, "LC-ωPBE-D3(BJ)": 100.4, "ωB97M-V in C-PCM": 100.8}}, "net_reaction": {"about": "That bond's reaction with the neutral reagent, between separate molecules in the continuum with no explicit water, each at 1 mol/L but for water, which is pure. Against eight measured equilibria, ωB97M-V's net reactions are 28 kJ/mol (109%) too favourable for the four in which HF replaces a borate's OH, and 6 (47%) off on average for the rest.", "smiles": "O + O[Si](O)(O)O[Si](O)(O)O >> O[Si](O)(O)O + O[Si](O)(O)O", "free_energy_at_25_C_kJ_per_mol": {"ωB97M-V": 0.0, "PBE0-D3(BJ)": 0.2, "r²SCAN-D4": -0.7, "LC-ωPBE-D3(BJ)": 1.8, "CCSD(T)": 1.7, "ωB97M-V in C-PCM": 1.0}, "energy_without_thermal_terms_by_ωB97M-V_kJ_per_mol": 18.4}, "starts_in_the_search": 10273, "series": ["Si–OSi(OH)₃, with OH or F on the centre, in which what changes is the number of F groups on the centre", "Si(OH)–OSi(OH)₃, with OH or OSi(OH)₃ on the centre, in which what changes is the number of OSi(OH)₃ groups on the centre", "Si(OH)₃ bound to another Si through O, in which what changes is the group that leaves", "Si(OH)₃ bound to a glass's dopant through O, in which what changes is the group that leaves", "Si–OSi(OH)₃, with OH or CH₃ on the centre, in which what changes is the number of CH₃ groups on the centre", "M(OH)₃–OM(OH)₃, in which what changes is the element M", "M(OH)₃–OSi(OH)₃, in which what changes is the element M", "Si(OH)₃–OSi(OH)₃ with each etchant"], "structures_ang": {"the separate cluster": ["O -1.557 0.473 2.389", "Si -0.546 -0.387 1.442", "O -1.241 -1.705 0.764", "O 0.661 -0.760 2.476", "O -0.027 0.503 0.187", "Si 0.542 0.548 -1.333", "O -0.601 0.223 -2.450", "O 1.672 -0.627 -1.416", "O 1.112 2.045 -1.658", "H -2.380 0.815 2.008", "H -1.608 -2.391 1.341", "H 1.400 -1.299 2.157", "H -1.300 0.872 -2.620", "H 2.145 -0.771 -2.250", "H 1.728 2.463 -1.038"], "the reactants' complex": ["O -0.248 -1.946 2.333", "Si 0.823 -1.528 1.177", "O 1.261 0.029 1.429", "O 2.087 -2.561 1.225", "O 0.203 -1.697 -0.320", "Si -1.062 -1.412 -1.313", "O -2.047 -2.717 -1.390", "O -1.974 -0.180 -0.743", "O -0.512 -1.039 -2.792", "O -0.642 1.780 2.402", "N -0.691 2.370 -0.402", "O 1.991 1.461 -0.710", "O 2.025 -0.088 -2.974", "O -2.375 -0.253 1.922", "H -1.093 -1.433 2.337", "H 1.614 0.548 0.655", "H 2.670 -2.556 1.998", "H -1.684 -3.564 -1.688", "H -2.256 -0.217 0.210", "H 0.408 -0.686 -2.887", "H -0.771 2.451 0.629", "H -0.468 2.231 3.241", "H -1.024 3.223 -0.861", "H 0.132 1.194 2.231", "H 0.309 2.193 -0.633", "H -1.252 1.549 -0.699", "H 2.779 2.023 -0.660", "H 2.085 0.925 -1.534", "H 2.202 0.408 -3.790", "H 2.680 -0.805 -2.967", "H -1.925 0.574 2.227", "H -3.244 -0.277 2.352"], "saddle 1": ["O -1.444 0.082 -2.472", "Si -1.471 0.343 -0.871", "O -0.966 1.877 -0.589", "O -2.978 0.069 -0.278", "O -0.519 -0.704 -0.088", "Si 0.845 -1.043 0.743", "O 1.404 0.119 1.799", "O 1.251 -2.618 0.982", "O 1.927 -0.752 -0.556", "O -0.398 2.265 2.000", "N 1.819 1.990 -1.367", "O 0.945 -0.941 -3.143", "O -0.560 -1.289 2.343", "O -3.035 -1.982 1.615", "H -0.582 -0.264 -2.837", "H -0.814 2.125 0.367", "H -3.737 0.573 -0.606", "H 2.226 0.546 1.509", "H 0.793 -3.096 1.687", "H 2.828 -1.094 -0.455", "H 0.075 3.090 2.192", "H 0.278 1.555 2.079", "H 0.813 2.162 -1.170", "H 2.009 2.142 -2.364", "H 2.396 2.630 -0.810", "H 2.033 1.001 -1.111", "H 1.504 -0.386 -3.708", "H 1.382 -0.933 -2.258", "H -0.296 -1.682 3.190", "H -1.462 -1.646 2.106", "H -3.156 -1.304 0.913", "H -3.110 -2.834 1.159"], "intermediate 1": ["O -1.312 0.029 -2.583", "Si -1.417 0.196 -0.973", "O -0.968 1.725 -0.577", "O -2.946 -0.118 -0.452", "O -0.489 -0.878 -0.198", "Si 0.857 -1.209 0.684", "O 1.313 -0.055 1.800", "O 1.344 -2.786 0.824", "O 1.962 -0.734 -0.573", "O -0.772 1.864 2.112", "N 1.787 2.004 -1.315", "O 1.108 -0.955 -3.188", "O -0.382 -1.771 2.175", "O -2.597 -0.284 2.331", "H -0.437 -0.309 -2.925", "H -0.930 1.909 0.404", "H -3.678 0.430 -0.775", "H 2.035 0.515 1.494", "H 1.996 -3.074 0.169", "H 2.897 -0.948 -0.431", "H -1.507 1.272 2.377", "H 0.014 1.281 2.162", "H 0.778 2.149 -1.106", "H 1.966 2.172 -2.310", "H 2.357 2.646 -0.753", "H 2.014 1.013 -1.072", "H 1.666 -0.377 -3.731", "H 1.510 -0.931 -2.286", "H -0.659 -2.698 2.094", "H -1.224 -1.237 2.273", "H -2.973 -0.278 1.424", "H -3.313 -0.560 2.924"], "saddle 2": ["O -0.037 0.398 -3.112", "Si 0.505 -0.401 -1.784", "O 2.109 -0.207 -1.555", "O 0.281 -2.018 -1.968", "O -0.336 0.202 -0.550", "Si -0.209 1.271 0.730", "O 1.464 0.558 1.079", "O 0.590 2.737 0.570", "O -0.704 0.737 2.250", "O -1.790 1.923 0.314", "N -2.317 1.999 -2.361", "O -0.248 -1.654 3.487", "O 1.624 -3.496 -0.037", "O 1.836 -1.694 1.884", "H 0.233 0.124 -4.002", "H 2.316 0.131 -0.659", "H -0.581 -2.353 -2.261", "H 2.030 1.140 1.608", "H 0.017 3.475 0.318", "H -1.637 0.930 2.426", "H -2.097 2.674 0.843", "H 1.093 -1.836 2.544", "H -3.204 1.531 -2.574", "H -2.160 2.017 -1.312", "H -1.538 1.479 -2.808", "H -2.349 2.956 -2.729", "H -0.452 -0.758 3.117", "H -0.033 -1.506 4.421", "H 1.095 -3.091 -0.760", "H 1.115 -4.270 0.251", "H 1.651 -0.616 1.475", "H 1.734 -2.380 1.154"], "intermediate 2": ["O -0.067 0.333 -3.117", "Si 0.454 -0.445 -1.767", "O 2.058 -0.274 -1.519", "O 0.200 -2.064 -1.923", "O -0.384 0.199 -0.553", "Si -0.201 1.278 0.721", "O 1.438 0.567 1.036", "O 0.572 2.761 0.528", "O -0.698 0.777 2.258", "O -1.800 1.932 0.321", "N -2.314 1.993 -2.351", "O -0.212 -1.570 3.526", "O 1.348 -3.553 0.101", "O 1.782 -1.748 1.903", "H 0.195 0.030 -3.999", "H 2.230 0.087 -0.620", "H -0.659 -2.385 -2.238", "H 2.011 1.143 1.563", "H -0.018 3.486 0.280", "H -1.628 0.985 2.435", "H -2.090 2.696 0.838", "H 1.041 -1.822 2.598", "H -3.214 1.549 -2.561", "H -2.156 2.012 -1.299", "H -1.552 1.452 -2.798", "H -2.323 2.949 -2.723", "H -0.427 -0.680 3.143", "H 0.036 -1.405 4.449", "H 0.938 -3.113 -0.680", "H 2.173 -3.943 -0.227", "H 1.648 -0.776 1.497", "H 1.619 -2.450 1.180"], "saddle 3": ["O 2.593 1.193 -0.277", "Si 1.882 -0.170 0.303", "O 2.517 -1.536 -0.318", "O 1.998 -0.170 1.927", "O 0.312 -0.015 -0.159", "Si -0.860 -0.955 -1.305", "O -1.392 -1.707 0.107", "O 0.512 -1.576 -2.053", "O -1.386 0.584 -1.731", "O -0.844 1.700 1.095", "N 0.627 2.544 -1.942", "O -1.390 0.610 3.383", "O -0.198 -1.689 2.551", "O -2.011 -1.698 -2.354", "H 3.550 1.330 -0.224", "H 2.003 -1.818 -1.112", "H 1.341 -0.773 2.353", "H -2.157 -2.288 -0.014", "H 0.328 -2.140 -2.818", "H -2.109 0.581 -2.377", "H -1.093 1.324 2.008", "H -1.671 1.941 0.645", "H 1.432 2.175 -1.400", "H 0.909 2.697 -2.916", "H 0.325 3.437 -1.538", "H -0.162 1.855 -1.903", "H -0.890 1.011 4.110", "H -0.973 -0.276 3.232", "H -0.646 -1.782 1.669", "H -0.242 -2.559 2.975", "H -0.291 0.835 0.458", "H -2.013 -2.665 -2.377"], "intermediate 3": ["O 2.725 0.204 0.779", "Si 1.569 -0.895 0.473", "O 1.875 -1.563 -0.993", "O 1.538 -2.007 1.647", "O 0.099 -0.106 0.383", "Si -1.742 -0.788 -0.247", "O -3.260 -1.270 -0.832", "O -0.856 -2.165 -0.534", "O -1.591 0.504 -1.291", "O 0.010 2.445 1.036", "N 0.888 0.907 -2.584", "O 2.223 2.487 -0.623", "O -0.547 -1.656 3.273", "O -2.136 -0.478 1.348", "H 2.718 1.043 0.254", "H 1.147 -2.136 -1.296", "H 0.793 -1.941 2.310", "H -3.666 -2.048 -0.422", "H -1.347 -2.880 -0.966", "H -2.366 0.630 -1.861", "H 0.109 2.649 1.980", "H -0.827 2.858 0.770", "H -0.070 0.804 -2.181", "H 0.834 1.211 -3.561", "H 1.369 -0.001 -2.527", "H 1.421 1.601 -2.018", "H 2.799 3.262 -0.704", "H 1.478 2.747 -0.038", "H -1.182 -1.239 2.643", "H -0.975 -2.477 3.560", "H 0.054 0.852 0.682", "H -3.084 -0.554 1.537"], "saddle 4": ["O 2.468 1.014 1.102", "Si 1.595 -0.352 0.959", "O 2.296 -1.289 -0.192", "O 1.536 -1.118 2.386", "O 0.063 0.028 0.442", "Si -1.524 -1.288 -0.254", "O -2.810 -2.267 -0.728", "O -1.378 -0.276 -1.569", "O -0.295 -2.384 -0.071", "O -0.694 2.572 0.314", "N 1.183 0.422 -2.536", "O 1.771 2.698 -0.927", "O -0.864 -0.769 3.514", "O -2.244 -0.678 1.114", "H 2.385 1.682 0.378", "H 1.730 -2.046 -0.432", "H 0.682 -1.033 2.895", "H -2.705 -2.785 -1.538", "H -2.062 -0.402 -2.245", "H -0.557 -3.311 -0.173", "H -0.853 3.028 1.156", "H -1.512 2.682 -0.197", "H 0.205 0.178 -2.263", "H 1.267 0.475 -3.556", "H 1.817 -0.301 -2.172", "H 1.440 1.336 -2.106", "H 0.887 2.907 -0.551", "H 2.184 3.544 -1.157", "H -1.419 -0.744 2.699", "H -1.200 -1.520 4.027", "H -0.233 0.981 0.447", "H -3.158 -0.982 1.236"], "the products' complex": ["O -2.418 -0.630 -2.075", "Si -0.969 -1.259 -2.450", "O -1.081 -2.044 -3.876", "O -0.442 -2.383 -1.363", "O 0.214 -0.132 -2.470", "Si 2.220 -0.528 0.420", "O 3.529 -0.881 1.332", "O 2.603 -0.599 -1.163", "O 1.001 -1.570 0.776", "O -2.343 1.156 -0.059", "N -1.178 -0.235 2.133", "O 1.790 1.011 0.778", "O 0.759 1.627 3.204", "O 0.012 2.103 -1.013", "H -2.481 0.020 -1.325", "H -1.489 -1.594 -4.631", "H -0.949 -3.200 -1.237", "H 3.848 -1.795 1.361", "H 1.852 -0.472 -1.789", "H 0.483 -1.946 0.020", "H -1.568 1.686 -0.369", "H -3.073 1.782 0.062", "H -1.824 -0.763 2.727", "H -1.702 0.263 1.380", "H -0.483 -0.872 1.698", "H -0.653 0.458 2.698", "H 0.703 1.863 -0.350", "H 1.473 1.244 1.689", "H 1.293 1.389 3.979", "H 0.550 2.569 3.318", "H 0.249 2.976 -1.362", "H 0.074 0.756 -2.041"], "saddle 5": ["O 1.387 -0.504 -2.823", "Si 1.537 -0.787 -1.211", "O 3.054 -0.464 -0.701", "O 1.073 -2.346 -0.971", "O 0.476 0.092 -0.384", "Si 0.329 1.329 0.735", "O 2.026 1.160 1.160", "O 0.463 2.936 0.267", "O -0.133 0.965 2.323", "O -1.415 1.380 0.195", "N -1.280 1.188 -2.595", "O 0.340 -1.638 3.026", "O -0.932 -2.584 0.882", "O -2.557 -0.882 0.281", "H 1.974 0.148 -3.236", "H 3.001 0.151 0.078", "H 1.438 -3.066 -1.506", "H 2.315 1.636 1.949", "H 1.356 3.293 0.380", "H -1.088 1.002 2.480", "H -1.937 2.127 0.522", "H -2.124 0.064 0.279", "H -1.225 2.112 -3.037", "H -2.096 0.689 -2.966", "H -0.426 0.653 -2.817", "H -1.371 1.293 -1.550", "H 0.265 -0.670 2.838", "H 1.290 -1.830 3.005", "H -0.445 -2.282 1.706", "H -0.244 -2.604 0.173", "H -3.271 -0.878 0.941", "H -1.781 -1.683 0.578"], "saddle 6": ["O 2.997 0.082 0.196", "Si 1.664 -0.866 0.107", "O 2.002 -2.367 -0.434", "O 1.146 -0.867 1.659", "O 0.531 -0.201 -0.881", "Si -0.622 -0.891 -2.194", "O -1.748 -1.543 -3.347", "O -0.720 0.695 -2.732", "O 0.679 -1.845 -2.693", "O -0.024 2.104 -0.386", "N 1.277 1.626 3.013", "O -1.314 1.866 1.856", "O -1.531 -0.818 1.676", "O -1.589 -1.423 -0.919", "H 3.572 0.143 -0.581", "H 1.648 -2.488 -1.349", "H 0.164 -0.960 1.790", "H -1.515 -1.427 -4.278", "H -1.381 0.817 -3.428", "H 0.443 -2.490 -3.375", "H -0.597 2.100 0.451", "H -0.591 2.362 -1.135", "H 1.967 2.268 2.607", "H 1.378 1.620 4.034", "H 1.414 0.668 2.628", "H 0.316 1.925 2.747", "H -2.125 2.363 2.045", "H -1.555 0.903 1.859", "H -1.648 -1.066 0.718", "H -2.104 -1.407 2.188", "H 0.255 0.999 -0.619", "H -2.389 -1.879 -1.221"]}, "run_times": ["search by a learned potential (OrbMol-v2) plus a model of solvation (32 atoms): 883 s on 32 vCPUs (AMD EPYC).", "convergence of saddles, with the descents to their ends, by B3LYP-D4 in C-PCM water, in PySCF, 6 runs (32 atoms): 564 to 1,061 s each on 16 vCPUs (AMD EPYC, Intel Xeon).", "relaxation of the lowest candidates by B3LYP-D4 in C-PCM water, in PySCF, 5 runs (32 atoms): 463 to 665 s each on 16 vCPUs (AMD EPYC).", "vibrations by B3LYP-D4 in C-PCM water, in PySCF, 11 runs (32 atoms): 705 to 1,467 s each on 32 vCPUs (AMD EPYC, Intel Xeon).", "search by a learned potential (OrbMol-v2) plus a model of solvation, 2 runs (15 to 17 atoms): 152 to 461 s each on 16 vCPUs (AMD EPYC, Intel Xeon).", "relaxation of the lowest candidates by B3LYP-D4 in C-PCM water, in PySCF (15 atoms): 308 s on 8 vCPUs (Intel Xeon).", "vibrations by B3LYP-D4 in C-PCM water, in PySCF (15 atoms): 172 s on 16 vCPUs (AMD EPYC).", "relaxation of the lowest candidates by B3LYP-D4 in C-PCM water, in PySCF, 3 runs (3 to 17 atoms): 17 to 159 s each on 4 vCPUs (AMD EPYC).", "vibrations by B3LYP-D4 in C-PCM water, in PySCF, 3 runs (3 to 17 atoms): 7 to 412 s each on 4 vCPUs (AMD EPYC).", "search by a learned potential (OrbMol-v2) plus a model of solvation, 2 runs (3 to 9 atoms): 10 to 208 s each on 4 vCPUs (AMD EPYC).", "def2-TZVPD single points in PySCF, in four functionals in SMD water, and in ωB97M-V also in C-PCM and a vacuum, 11 runs (32 atoms): 588 to 1,164 s each on 8 vCPUs (AMD EPYC).", "def2-TZVPD single points in PySCF, in four functionals in SMD water, and in ωB97M-V also in C-PCM and a vacuum, 4 runs (3 to 17 atoms): 18 to 320 s each on 4 vCPUs (AMD EPYC, Intel Xeon)."]}